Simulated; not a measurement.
{"formula": "SrLa2Rh4As4", "space_group": "Pmmm", "property": "optical response and colour of a metal", "method": {"name": "r²SCAN", "program": "dft", "known_error": "In our tests on 21 metals, its reflectance near 633 nm missed the measured one by 4 percentage points in the median, but by 19 to 28 in copper, TiN and AuAl₂, and in an earlier test by 38 in VN."}, "notes": ["The spectrum is that of independent particles, without local fields or spin–orbit coupling. The free electrons' damping isn't calculated, but taken as 0.1 eV. The transitions between bands are smeared by 0.1 eV, and their lifetimes, which would smooth peaks and dips, are left out.", "A reflectance is a flat surface's at normal incidence, and the colour is that of its mirror reflection in daylight. They and ε are means over polarisations. The film is free-standing and has that mean ε, and the sunlight is AM1.5G. The sphere is far smaller than the wavelength, and a value for a range is a mean over photon energy.", "r²SCAN misplaces the f levels of La, so the transitions from or to them are unreliable.", "The lowest plasmon is taken as the first energy at which ε₁ rises through zero with an ε₂ under 2, or under 5 if that zero is sharp. The strongest peak of energy loss can lie far higher. Over 8 eV ε₁ often grazes zero, so the plasmon can be many eV wide, and another zero could have counted. Its energy hasn't been tested against measurement."], "values": {"unscreened_plasma_energy_of_free_electrons_eV": 2.66, "least_unscreened_plasma_energy_over_polarisations_eV": 1.9, "polarisation_of_plasmon_and_onset": "along b", "lowest_plasmon_eV": 14.47, "interband_onset_eV": null, "reflectance_percent": {"450 nm": 44, "550 nm": 47, "633 nm": 48, "650 nm": 48}, "permittivity_at_633_nm": {"ε1": 3.8, "ε2": 16}, "interband_ε2": {"0.5 eV": 42, "0.75 eV": 26, "1 eV": 19, "1.25 eV": 23, "1.5 eV": 22, "2 eV": 16, "3 eV": 10, "5 eV": 7.9}, "colour_CIELAB": {"L*": 74, "a*": 0, "b*": 3, "C*": 3}, "sunlight_absorbed_by_an_opaque_piece_percent": 50, "daylight_through_a_10_nm_film_percent": 30, "width_of_hyperbolic_range_eV": 0.0, "absorption_of_a_small_sphere_in_water_um2_per_um3": {"400 to 700 nm": 18, "700 to 1350 nm": 5.6}, "mean_interband_ε2_from_800_to_2500_nm": 25}, "structure": {"cell": {"a": 4.197, "b": 4.226, "c": 12.718}, "sites": [["Sr", "1a", 0, 0, 0], ["La", "2r", 0, 0.5, 0.2977], ["Rh", "1c", 0, 0, 0.5], ["Rh", "1h", 0.5, 0.5, 0.5], ["Rh", "2s", 0.5, 0, 0.1961], ["As", "2s", 0.5, 0, 0.3851], ["As", "2t", 0.5, 0.5, 0.1055]], "relaxed_in": "r²SCAN", "starting_structure": "a calculated one, made by putting other elements into a structure from the Materials Project or the Crystallography Open Database and relaxing it with the learned potential PET-OMat"}, "ground_state": {"method": "r²SCAN", "program": "dft", "energy_above_hull_meV_per_atom": 30, "magnetic_order": "none"}, "notes_on_the_results": {"notes": ["The free electrons' plasma energy is 2.66 eV (2.5 along a, 3.4 along b and 1.9 along c). The plasmon is given for light polarised along b, where the crystal conducts best. That polarisation's ε₁ first rises through zero at 0.98 eV, but with an ε₂ of 19 that is too damped to count as a plasmon. The lowest zero that is sharp, or has little loss, is the plasmon at 14.47 eV.", "For light polarised along b, the ε₂ of the transitions between bands is already over 1 at 0.3 eV, the lowest energy that is looked at, so no onset is given. A clear window, in which it stays under 1 just above the plasmon, is looked for only where the plasmon lies under 5 eV.", "At 633 nm, by axis, ε is 8.6 + 13i along a, −2.1 + 14i along b and 5.0 + 21i along c. Depending on the polarisation, it reflects 41% along a, 51% along b and 51% along c, a contrast of 10 points.", "The absorption of a small sphere of it in water has no strong, clear peak between 0.5 and 5 eV, but rises to 50 μm² per μm³ by 5 eV. The sphere's plasmon needs ε₁ near −3.5 and a small ε₂.", "From 5.81 eV to 8 eV, the highest that is looked at, ε₁ is negative for one polarisation and positive for another, and that is the widest of several such stretches. But to count as hyperbolic it has to be larger in size than ε₂ in both, and no such range is 0.05 eV wide. Within that stretch it comes nearest at 7.24 eV, where ε is 1.1 + 5.5i along a, 0.01 + 5.2i along b and −1.6 + 6.3i along c."]}, "run_times": {"this_property": ["r²SCAN single point with independent-particle optics (11 atoms, 270 k-points, 135-point k-mesh for the optics, 195 bands, k·p interpolation between the k-points): 2.6 min on 4 vCPUs (AMD EPYC)."]}}